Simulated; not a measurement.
{"formula": "Fe2Co4Ge2C", "space_group": "I4/mmm", "property": "Bader charges", "method": {"name": "r²SCAN, with Bader's analysis of the density", "program": "our DFT code", "known_error": "In our tests on over 100 crystals, our DFT code's and VASP's mean charges of an element differed by 0.01 e in the median, and by about 0.3 e at most, in perchlorates, where our DFT code's match a calculation with all the electrons."}, "notes": ["A Bader charge is not an oxidation state: in a salt it's usually smaller, and in an alloy it also counts how the atoms share the space.", "Our own script averages the atoms' charges, and gives any maximum of the density on a bond between two like atoms of a non-metal or metalloid to those atoms.", "Electrons between the atoms, as in an electride, count as an atom's unless the density has a maximum there.", "The remaining notes are on the crystal's structure and ground state.", "r²SCAN puts the magnetic metals Cr, Fe and Co too low in energy beside many of their compounds, so one that has been made can seem unstable, most of all where that element is among its competing phases.", "r²SCAN can give a metal moments that are too large, or that the real one lacks, and can choose the wrong order."], "structure": {"cell": {"a": 5.371, "c": 6.894}, "sites": [["Fe", "4e", 0, 0, 0.2822], ["Co", "8h", 0.2483, 0.2483, 0], ["Ge", "4d", 0, 0.5, 0.25], ["C", "2a", 0, 0, 0]], "relaxed_in": "r²SCAN", "starting_structure": "a calculated one from the Alexandria database"}, "values": {"mean_charges_e": {"Fe": 0.51, "Co": 0.09, "Ge": -0.09, "C": -1.21}, "mean_basin_volumes_Å3": {"Fe": 10.0, "Co": 10.6, "Ge": 14.3, "C": 8.2}}, "ground_state": {"method": "r²SCAN", "program": "our DFT code", "energy_above_hull_meV_per_atom": 216, "magnetic_order": "antiferromagnetic"}, "run_times": {"this_property": ["Our DFT code, r²SCAN single point with Bader charges (18 atoms, 567 k-points, spin-polarised): 39 s on 16 vCPUs (AMD EPYC)."]}}